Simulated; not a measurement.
{"formula": "Sr2ScS3", "space_group": "P-3m1", "property": "Bader charges", "method": {"name": "r²SCAN, with Bader's analysis of the density", "program": "our DFT code", "known_error": "In our tests on over 100 crystals, our DFT code's and VASP's mean charges of an element differed by 0.01 e in the median, and by about 0.3 e at most, in perchlorates, where our DFT code's match a calculation with all the electrons."}, "notes": ["A Bader charge is not an oxidation state: in a salt it's usually smaller, and in an alloy it also counts how the atoms share the space.", "Our own script averages the atoms' charges, and gives any maximum of the density on a bond between two like atoms of a non-metal or metalloid to those atoms.", "Electrons between the atoms, as in an electride, count as an atom's unless the density has a maximum there."], "values": {"mean_charges_e": {"Sr": 1.46, "Sc": 1.71, "S": -1.55}, "mean_basin_volumes_Å3": {"Sr": 18.2, "Sc": 11.9, "S": 31.0}}, "structure": {"cell": {"a": 4.017, "c": 10.116}, "sites": [["Sr", "2d", "1/3", "2/3", 0.3219], ["Sc", "1a", 0, 0, 0], ["S", "1b", 0, 0, 0.5], ["S", "2d", "1/3", "2/3", 0.8613]], "relaxed_in": "r²SCAN", "starting_structure": "a calculated one from the Open Quantum Materials Database"}, "ground_state": {"method": "r²SCAN", "program": "our DFT code", "energy_above_hull_meV_per_atom": 89, "magnetic_order": "none"}, "run_times": {"this_property": ["Our DFT code, r²SCAN single point with Bader charges (6 atoms, 576 k-points): 13 s on 4 vCPUs (Intel Xeon)."]}}